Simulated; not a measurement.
{"formula": "MgZrO3", "space_group": "R3c", "property": "lattice thermal conductivity", "of": {"temperature_K": 300}, "method": {"name": "the phonons' Boltzmann equation with three-phonon, four-phonon and isotope scattering, and wave-like tunnelling between branches, on forces from r²SCAN", "program": "The DFT code, phono3py 4.13 and FourPhonon 1.3, with our own scripts for the force constants", "known_error": "In our test of r²SCAN near 300 K on 44 crystals that are bonded in three dimensions, it lay typically 13% above single crystals' measured values and 50% above polycrystals', and one in ten was off by a factor of 2."}, "notes": ["The crystal is taken as perfectly ordered, and any mixing of its elements on one kind of site, as in a solid solution, would usually lower the conductivity, and greatly if their masses differ widely.", "The conductivity is a mean over directions, for the perfect lattice as it is at 0 K, whether or not that survives to this temperature.", "The force constants were fitted to the forces in 142 randomly displaced supercells, with Born charges found by perturbation theory with r²SCAN.", "The strongest bonds set the cubic forces' share, which says little of a loosely held atom.", "The carriers' medians are weighted by the heat that each mode carries, and that of the free path needn't be the product of the other two. These medians follow whichever modes still carry the heat, so more scattering can raise them.", "Branches are counted from the lowest at each wavevector.", "The phonons' mesh has 1,089 wavevectors, and a listed mode's share of the heat is that of all its equivalent wavevectors together. The modes nearest Γ also stand for the longer waves that the mesh misses, so their shares, and those of the lowest frequencies, depend on the mesh.", "Tunnelling between branches is in the conductivity, and is left out of the shares of the heat and of the medians.", "The grains' walls are taken to scatter every phonon. The values by axis within one grain have the bulk crystal's tunnelling.", "Wavevectors q are in the reciprocal axes of the conventional cell.", "The remaining notes are on the crystal's structure and ground state.", "The gap in r²SCAN is typically 20 to 30% too narrow, by our tests."], "caution": "The crystal's structure or ground state is in some doubt; see the notes after the results.", "structure": {"cell": {"a": 5.288, "c": 14.237}, "sites": [["Mg", "6a", 0, 0, 0], ["Zr", "6a", 0, 0, 0.2119], ["O", "18b", 0.0326, 0.3642, 0.2724]], "relaxed_in": "r²SCAN", "starting_structure": "a calculated one from the Alexandria database"}, "values": {"conductivity_W_per_m_K": 11, "conductivity_by_axis_W_per_m_K": {"a": 10, "b": 10, "c": 11}, "isotopically_pure_conductivity_W_per_m_K": 11, "conductivity_in_100_nm_grains_W_per_m_K": 6.3, "conductivity_by_axis_within_one_100_nm_grain_W_per_m_K": {"a": 6.2, "b": 6.2, "c": 6.7}, "frequency_below_which_heat_is_carried_in_100_nm_grains_cm-1": {"50%": 106, "90%": 307}, "percent_of_heat_by_the_lowest_three_branches_in_100_nm_grains": 77, "lattice_thermal_diffusivity_mm2_per_s": 3.9, "isochoric_heat_capacity_MJ_per_m3_K": 2.74, "heat_carriers": {"median_free_path_nm": 50, "median_speed_km_per_s": 4.0, "median_lifetime_ps": 12, "percent_of_heat_capacity_that_carries_half_the_heat": 0.7}, "frequency_below_which_heat_is_carried_cm-1": {"50%": 77, "90%": 182}, "percent_of_heat_by_frequency_cm-1": {"0 to 50": 21, "50 to 100": 41, "100 to 150": 23, "150 to 200": 7, "200 to 250": 1, "250 to 300": 1, "300 to 350": 3, "over 350": 4}, "percent_of_heat_by_branch": {"1": 27, "2": 32, "3": 27, "4": 3, "5": 2, "6": 2, "7 to 30": 7}, "modes_that_carry_the_most_heat": [{"branch": 3, "at": "q = (1/11, 0, 0)", "equivalent_wavevectors": 6, "frequency_cm-1": 52, "speed_km_per_s": 7.7, "lifetime_ps": 39, "percent_of_heat": 7.3}, {"branch": 1, "at": "q = (1/11, 0, 0)", "equivalent_wavevectors": 6, "frequency_cm-1": 28, "speed_km_per_s": 4.2, "lifetime_ps": 89, "percent_of_heat": 4.9}, {"branch": 2, "at": "q = (1/11, 0, 1/3)", "equivalent_wavevectors": 6, "frequency_cm-1": 44, "speed_km_per_s": 4.2, "lifetime_ps": 73, "percent_of_heat": 4.0}, {"branch": 3, "at": "q = (0, 0, 1/3)", "equivalent_wavevectors": 2, "frequency_cm-1": 56, "speed_km_per_s": 6.9, "lifetime_ps": 51, "percent_of_heat": 3.5}, {"branch": 2, "at": "q = (1/11, 0, 0)", "equivalent_wavevectors": 6, "frequency_cm-1": 29, "speed_km_per_s": 4.3, "lifetime_ps": 59, "percent_of_heat": 3.5}, {"branch": 1, "at": "q = (0, 1/11, 1/3)", "equivalent_wavevectors": 6, "frequency_cm-1": 43, "speed_km_per_s": 4.1, "lifetime_ps": 57, "percent_of_heat": 3.0}, {"branch": 3, "at": "q = (1/11, 0, 1/3)", "equivalent_wavevectors": 6, "frequency_cm-1": 76, "speed_km_per_s": 7.1, "lifetime_ps": 13, "percent_of_heat": 2.1}, {"branch": 2, "at": "q = (0, 1/11, 1/3)", "equivalent_wavevectors": 6, "frequency_cm-1": 46, "speed_km_per_s": 4.3, "lifetime_ps": 32, "percent_of_heat": 1.9}], "heat_capacity_weighted_anharmonic_linewidth_percent_of_frequency": 1.5, "cubic_forces_at_classical_thermal_displacements_percent_of_harmonic": 15, "four_phonon_percent_of_heat_carrying_phonons_scattering": 3, "tunnelling_percent_of_conductivity": 4}, "ground_state": {"method": "r²SCAN", "program": "dft", "energy_above_hull_meV_per_atom": 48, "magnetic_order": "none"}, "notes_on_the_results": {"notes": ["The conductivity would be 3% higher without four-phonon scattering, and unchanged in the relaxation-time approximation.", "Our own correction for the longest sound waves, which phono3py's mesh samples poorly, gives 14% of the conductivity.", "Tunnelling isn't calculated again for the mean values without four-phonon scattering, with one isotope of each element and in grains, but is held at 0.38 W/(m K).", "By the fitted force constants, the lowest optical mode at Γ is 199 cm⁻¹, moving the atoms mostly along c, with 63% of its kinetic energy on Zr and 34% on Mg; and the lowest mode of the waves that double the cell, at q = (0, 1/2, 1), is 123 cm⁻¹, with 72% of its kinetic energy on Zr, 18% on O and 10% on Mg.", "A separate calculation of its harmonic spectrum, by frozen waves, found no imaginary mode at its own wavevectors.", "The remaining notes are on the crystal's structure and ground state.", "Learned potentials relaxed some other structures of this formula and put them higher, and DFT didn't calculate them, so one may still be lower."]}, "run_times": {"this_property": ["Drawing of randomly displaced supercells: 2 s on 4 vCPUs (Intel Xeon).", "r²SCAN single point, 146 runs: from 6 s (30 atoms, 12 k-points) to 44 s (40 atoms, 12 k-points) on 4 vCPUs, summing to 39 min.", "r²SCAN DFPT permittivity and Born charges with their ground state (10 atoms, 108 k-points, further k-points of its own for the field's response): 13 s on 4 vCPUs (Intel Xeon 6975P-C).", "phono3py and FourPhonon, phonon Boltzmann transport with three-phonon scattering and randomly sampled four-phonon processes, after a fit of force constants to given forces (10 atoms, 1,089 three-phonon q-points): 4.8 min on 16 vCPUs (Intel Xeon).", "Together these used 3.9 vCPU-hours."]}}